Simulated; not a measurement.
{"formula": "Tm2Au2In", "space_group": "P4/mbm", "property": "Mössbauer parameters", "of": {"nucleus": "197Au"}, "method": {"name": "r²SCAN", "program": "our DFT code", "known_error": "Those of linear gold(I) were 11 to 38% too small, and those of square-planar gold(III) up to 1.9 mm/s off, most of all where the measured one is near zero."}, "notes": ["Spin–orbit coupling is left out, which can move the gradients at and beside Au and In. In our tests it moved some heavy elements' by next to nothing, and Bi's in Bi₂Se₃ by over half.", "Where the asymmetry is near 1, the signs and Vzz's axis say little.", "The line was fitted to shifts from −1.47 to +2.45 mm/s, so one outside that range may be further off.", "The remaining notes are on the crystal's structure and ground state.", "Tm is calculated as trivalent, with its 4f electrons held in the core, so their moment and levels are left out. Its PAW file is pslibrary's, regenerated with an added f projector that was set by agreement with VASP.", "The ground state's values with spin–orbit coupling are our DFT code's without it, plus the changes that VASP finds in r²SCAN, since our DFT code can't add it with our PAW files that hold 4f electrons in the core."], "structure": {"cell": {"a": 7.839, "c": 3.638}, "sites": [["Tm", "4g", 0.1678, 0.6678, 0], ["Au", "4h", 0.3704, 0.8704, 0.5], ["In", "2b", 0, 0, 0.5]], "relaxed_in": "r²SCAN", "starting_structure": "a calculated one from the Materials Project"}, "values": {"sites": {"Au": {"isomer_shift_mm_per_s": null, "quadrupole_splitting_mm_per_s": 2.1, "Vzz_1e21_V_per_m2": 17.7, "asymmetry": 0.85, "Vzz_axis": "along c"}}}, "ground_state": {"method": "r²SCAN", "program": "our DFT code", "energy_above_hull_meV_per_atom": 0, "magnetic_order_without_4f_moments": "none"}, "notes_on_the_results": {"notes": ["The parameters are for atoms at rest. Velocities are for the γ ray of 77.3 keV. The splitting has the sign of eQVzz, for the ground level's tabulated quadrupole moment Q of +547 mb (Stone, IAEA, INDC(NDS)-0833, 2021).", "At Au the isomer shift comes out as +6.34 mm/s.", "By Löwdin's projections in our DFT code, Au's d orbitals hold 9.54 electrons, and dxy + dx²−y² − (dxz + dyz)/2 − dz² is −0.01, with z along the axis of Vzz. These counts move charge from anions to cations, so they compare only between sites with like neighbours, and to about 0.03 electron. A positive imbalance makes Vzz more positive, but uneven p orbitals, which aren't counted, often outweigh it.", "The isomer shift is against a source in Pt, from the density at the nucleus by a straight line that is fitted to the measured shifts of 12 sites. It misses those by nearly a fifth of their range, so the shift isn't given as a value. Any hyperfine field from the 4f moments of Tm is left out.", "The remaining notes are on the crystal's structure and ground state.", "The crystal's relaxation began in space group P4_2/mnm with 20 atoms in the primitive cell, and ended within 0.03 Å of the higher symmetry of space group P4/mbm."]}, "run_times": {"this_property": ["Our DFT code, r²SCAN single point with electric field gradients (10 atoms, 1,782 k-points): 2.4 min on 4 vCPUs (Intel Xeon).", "Our DFT code, r²SCAN single point with electric field gradients on a coarser k-mesh as a check (10 atoms, 768 k-points): 49 s on 4 vCPUs (Intel Xeon).", "Our DFT code, r²SCAN single point (10 atoms, 400 k-points): 34 s on 4 vCPUs (AMD EPYC).", "Together these used 15 vCPU-minutes."]}}